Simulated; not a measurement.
{"series": "Loss of X from Zn(OiPr)X as a radical, in the gas", "what_changes": "the ligand X", "about": "These values are gathered from the members' own records, and the series may have further members that aren't given here. A pair of members is compared in the methods that have both. The methods disagree on it if two put it in opposite orders, each by more than any stated margin, and it's otherwise too close to tell if one is within that margin. Signs are counted likewise. A percentage is null where the mean size is within the margin. Agreement between methods doesn't show that they're right.", "quantities": [{"quantity": "the reaction's enthalpy at 298 K, in kJ/mol", "methods_and_checks": ["Single points, in Gaussian bases, on PBE0-D3(BJ) structures, with shared vibrational and spin–orbit terms. CCSD(T) is in a triple-zeta basis, with MP2's correction to quadruple zeta. A member may never have been made. The check that follows covers only the members that are marked as within it. On 36 measured main-group bond enthalpies (nearly all to H, halogens or alkyls, and none of them to Ga or In), ωB97M-V is off by a mean of 10 kJ/mol (3.1%), and passes the marks that were set beforehand."], "members": [{"member": "ZnH(OiPr) (X = H)", "note": "It's within the check.", "ωB97M-V": 342.6, "PBE0-D3(BJ)": 323.9, "r²SCAN-D4": 330.7, "ωB97M(2)": 340.4, "CCSD(T)": 346.1}, {"member": "ZnMe(OiPr) (X = Me)", "note": "Bonds like this one missed the check: ωB97M-V puts the first bonds of ZnEt2, CdMe2 and HgMe2 15 to 26% over their measured values, and CCSD(T) is high too.", "ωB97M-V": 318.8, "PBE0-D3(BJ)": 305.1, "r²SCAN-D4": 293.6, "ωB97M(2)": 320.7, "CCSD(T)": 324.3}, {"member": "ZnCl(OiPr) (X = Cl)", "note": "It's within the check.", "ωB97M-V": 440.5, "PBE0-D3(BJ)": 431.7, "r²SCAN-D4": 433.5, "ωB97M(2)": 437.3, "CCSD(T)": 440.0}, {"member": "Zn(NMe2)(OiPr) (X = NMe2, dimethylamido)", "ωB97M-V": 280.6, "PBE0-D3(BJ)": 265.0, "r²SCAN-D4": 257.2, "ωB97M(2)": 289.4, "CCSD(T)": 298.7}, {"member": "Zn(OiPr)2 (X = OiPr, isopropoxo)", "ωB97M-V": 355.6, "PBE0-D3(BJ)": 338.3, "r²SCAN-D4": 338.3, "ωB97M(2)": 364.7, "CCSD(T)": 378.0}], "agreement": {"margin": 4.0, "all methods": {"on_each_member's_sign": {"agree": 5, "disagree": 0}, "on_each_pair's_order": {"agree": 10, "disagree": 0}}, "PBE0-D3(BJ) against ωB97M-V": {"on_each_member's_sign": {"agree": 5, "disagree": 0}, "on_each_pair's_order": {"agree": 10, "disagree": 0}, "mean_difference": -14.8, "mean_absolute_difference_as_percent_of_the_mean_size": 4.3, "mean_absolute_difference_in_changes_between_members_as_percent_of_their_mean_size": 6.6}, "r²SCAN-D4 against ωB97M-V": {"on_each_member's_sign": {"agree": 5, "disagree": 0}, "on_each_pair's_order": {"agree": 10, "disagree": 0}, "mean_difference": -17.0, "mean_absolute_difference_as_percent_of_the_mean_size": 4.9, "mean_absolute_difference_in_changes_between_members_as_percent_of_their_mean_size": 13.4}, "ωB97M(2) against ωB97M-V": {"on_each_member's_sign": {"agree": 5, "disagree": 0}, "on_each_pair's_order": {"agree": 10, "disagree": 0}, "mean_difference": 2.88, "mean_absolute_difference_as_percent_of_the_mean_size": 1.4, "mean_absolute_difference_in_changes_between_members_as_percent_of_their_mean_size": 10.0}, "CCSD(T) against ωB97M-V": {"on_each_member's_sign": {"agree": 5, "disagree": 0}, "on_each_pair's_order": {"agree": 10, "disagree": 0}, "mean_difference": 9.8, "mean_absolute_difference_as_percent_of_the_mean_size": 2.9, "mean_absolute_difference_in_changes_between_members_as_percent_of_their_mean_size": 16.9}}}, {"quantity": "the length of the bond that breaks, in Å", "methods_and_checks": ["Relaxed in PBE0-D3(BJ), in the DFT code. On 33 measured gas-phase bond lengths, PBE0-D3(BJ) is off by a mean of 0.009 Å (0.5%), and passes the marks that were set beforehand."], "members": [{"member": "ZnH(OiPr) (X = H)", "PBE0-D3(BJ)": 1.497}, {"member": "ZnMe(OiPr) (X = Me)", "PBE0-D3(BJ)": 1.905}, {"member": "ZnCl(OiPr) (X = Cl)", "PBE0-D3(BJ)": 2.068}, {"member": "Zn(NMe2)(OiPr) (X = NMe2, dimethylamido)", "PBE0-D3(BJ)": 1.787}, {"member": "Zn(OiPr)2 (X = OiPr, isopropoxo)", "PBE0-D3(BJ)": 1.759}]}]}